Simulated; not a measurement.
{"series": "Exchange of OMe in Hf(MeCp)2Me(OMe) with a co-reactant, in the gas", "what_changes": "the co-reactant", "about": "These values are gathered from the members' own records, and the series may have further members that aren't given here. A pair of members is compared in the methods that have both. The methods disagree on it if two put it in opposite orders, each by more than any stated margin, and it's otherwise too close to tell if one is within that margin. Signs are counted likewise. A percentage is null where the mean size is within the margin. Agreement between methods doesn't show that they're right.", "quantities": [{"quantity": "the reaction's enthalpy at 298 K, in kJ/mol", "methods_and_checks": ["Single points, in Gaussian bases, on PBE0-D3(BJ) structures, with shared vibrational and spin–orbit terms. CCSD(T) is in a triple-zeta basis, with MP2's correction to quadruple zeta. A member may never have been made. The check that follows covers only the members that are marked as within it. On 30 measured exchange enthalpies (nearly all the mean, per ligand, of replacing all of a centre's halides, methyls or hydrides with HF or water), ωB97M-V is off by a mean of 5 kJ/mol (11%), and passes the marks that were set beforehand."], "members": [{"member": "HF, which leaves F on the centre and gives H–OMe", "ωB97M-V": -50.8, "PBE0-D3(BJ)": -48.5, "r²SCAN-D4": -53.3, "ωB97M(2)": -46.8, "CCSD(T)": -44.1}, {"member": "NH3, which leaves NH2 on the centre and gives H–OMe", "ωB97M-V": 62.0, "PBE0-D3(BJ)": 60.7, "r²SCAN-D4": 64.7, "ωB97M(2)": 61.9, "CCSD(T)": 66.0}, {"member": "H2O, which leaves OH on the centre and gives H–OMe", "ωB97M-V": 9.5, "PBE0-D3(BJ)": 10.8, "r²SCAN-D4": 9.3, "ωB97M(2)": 10.7, "CCSD(T)": 13.4}], "agreement": {"margin": 4.0, "all methods": {"on_each_member's_sign": {"agree": 3, "disagree": 0}, "on_each_pair's_order": {"agree": 3, "disagree": 0}}, "PBE0-D3(BJ) against ωB97M-V": {"on_each_member's_sign": {"agree": 3, "disagree": 0}, "on_each_pair's_order": {"agree": 3, "disagree": 0}, "mean_difference": 0.767, "mean_absolute_difference_as_percent_of_the_mean_size": 4.0, "mean_absolute_difference_in_changes_between_members_as_percent_of_their_mean_size": 3.2}, "r²SCAN-D4 against ωB97M-V": {"on_each_member's_sign": {"agree": 3, "disagree": 0}, "on_each_pair's_order": {"agree": 3, "disagree": 0}, "mean_difference": 0.0, "mean_absolute_difference_as_percent_of_the_mean_size": 4.4, "mean_absolute_difference_in_changes_between_members_as_percent_of_their_mean_size": 4.6}, "ωB97M(2) against ωB97M-V": {"on_each_member's_sign": {"agree": 3, "disagree": 0}, "on_each_pair's_order": {"agree": 3, "disagree": 0}, "mean_difference": 1.7, "mean_absolute_difference_as_percent_of_the_mean_size": 4.3, "mean_absolute_difference_in_changes_between_members_as_percent_of_their_mean_size": 3.6}, "CCSD(T) against ωB97M-V": {"on_each_member's_sign": {"agree": 3, "disagree": 0}, "on_each_pair's_order": {"agree": 3, "disagree": 0}, "mean_difference": 4.87, "mean_absolute_difference_as_percent_of_the_mean_size": 11.9, "mean_absolute_difference_in_changes_between_members_as_percent_of_their_mean_size": 2.5}}}, {"quantity": "the saddle point's enthalpy over the separate reactants at 298 K, in kJ/mol", "methods_and_checks": ["Single points, in Gaussian bases, on PBE0-D3(BJ) structures, with shared vibrational and spin–orbit terms. CCSD(T) is in a triple-zeta basis, with MP2's correction to quadruple zeta. A member may never have been made. The check that follows covers only the members that are marked as within it. A check on 9 measured activation energies (of β-hydride elimination from alkyls of B, Al and Ga, and of the decay of SiH4, Si2H6 and GeH4) missed its marks, as only 5 gave a saddle in PBE0. With ωB97M-V added for such saddles, 9 of the same cases give one, and ωB97M-V is off by a mean of 10 kJ/mol (6.3%), and most on Si2H6, whose saddle lies under its products. Its changes between like molecules are 83% off, and too few are clear for a verdict. Any complex of the two reactants isn't calculated here. Where a Lewis acid meets a base such as NH3 or H2O, the barrier from their complex can be higher by 100 kJ/mol or more."], "members": [{"member": "HF, which leaves F on the centre and gives H–OMe", "note": "The saddle lies below the separate reactants, which first bind to each other.", "ωB97M-V": -25.3, "PBE0-D3(BJ)": -23.0, "r²SCAN-D4": -30.1, "ωB97M(2)": -22.2, "CCSD(T)": -17.7}, {"member": "NH3, which leaves NH2 on the centre and gives H–OMe", "note": "PBE0-D3(BJ) gave no saddle here that could be followed down to both sides, so for this barrier the structures and vibrations of the saddle and the reactants are ωB97M-V's.", "ωB97M-V": 74.3, "PBE0-D3(BJ)": 72.4, "r²SCAN-D4": 74.9, "ωB97M(2)": 73.9, "CCSD(T)": 75.3}, {"member": "H2O, which leaves OH on the centre and gives H–OMe", "ωB97M-V": 20.1, "PBE0-D3(BJ)": 20.0, "r²SCAN-D4": 15.4, "ωB97M(2)": 20.1, "CCSD(T)": 22.5}], "agreement": {"margin": 4.0, "all methods": {"on_each_member's_sign": {"agree": 3, "disagree": 0}, "on_each_pair's_order": {"agree": 3, "disagree": 0}}, "PBE0-D3(BJ) against ωB97M-V": {"on_each_member's_sign": {"agree": 3, "disagree": 0}, "on_each_pair's_order": {"agree": 3, "disagree": 0}, "mean_difference": 0.1, "mean_absolute_difference_as_percent_of_the_mean_size": 3.6, "mean_absolute_difference_in_changes_between_members_as_percent_of_their_mean_size": 4.2}, "r²SCAN-D4 against ωB97M-V": {"on_each_member's_sign": {"agree": 3, "disagree": 0}, "on_each_pair's_order": {"agree": 3, "disagree": 0}, "mean_difference": -2.97, "mean_absolute_difference_as_percent_of_the_mean_size": 8.4, "mean_absolute_difference_in_changes_between_members_as_percent_of_their_mean_size": 5.4}, "ωB97M(2) against ωB97M-V": {"on_each_member's_sign": {"agree": 3, "disagree": 0}, "on_each_pair's_order": {"agree": 3, "disagree": 0}, "mean_difference": 0.9, "mean_absolute_difference_as_percent_of_the_mean_size": 2.9, "mean_absolute_difference_in_changes_between_members_as_percent_of_their_mean_size": 3.5}, "CCSD(T) against ωB97M-V": {"on_each_member's_sign": {"agree": 3, "disagree": 0}, "on_each_pair's_order": {"agree": 3, "disagree": 0}, "mean_difference": 3.67, "mean_absolute_difference_as_percent_of_the_mean_size": 9.2, "mean_absolute_difference_in_changes_between_members_as_percent_of_their_mean_size": 6.6}}}]}